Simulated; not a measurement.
{"formula": "V2O3", "space_group": "C2/c", "property": "a calculation that gave no result", "of": {"calculation": "a search for hops in a learned potential", "settings": {"ion": "V", "by": "vacancy"}}, "method": {"name": "a search for hops in a learned potential, for the crystal as relaxed in r²SCAN+U (U = 1 eV on V)", "program": "UPET 0.3.1, and the DFT code"}, "notes": ["The remaining notes are on the crystal's structure and ground state.", "In our tests on oxides, the gap in r²SCAN with a U missed measured ones by 0.5 eV on average, and was about as often too wide as too narrow.", "r²SCAN+U can choose the wrong magnetic order, or give one to a crystal that really has none.", "With a U, an order of the d orbitals can distort a crystal far more than it really does."], "caution": "The crystal's structure or ground state is in some doubt; see the notes after the results.", "structure": {"cell": {"a": 8.631, "b": 5.074, "c": 5.545, "beta": 123.34}, "sites": [["V", "8f", 0.0955, 0.2469, 0.0482], ["O", "4e", 0, 0.0697, 0.25], ["O", "8f", 0.1527, 0.4001, 0.7579]], "relaxed_in": "r²SCAN+U (U = 1 eV on V)", "starting_structure": "a measured one from the Crystallography Open Database"}, "ground_state": {"method": "r²SCAN+U", "program": "dft", "energy_above_hull_meV_per_atom": 0, "magnetic_order": "antiferromagnetic", "kind_of_order_is_decided_in_this_method": false}, "notes_on_the_results": {"notes": ["No barrier is given for V by vacancies, since the search in the learned potential failed to reach the saddle of a hop that may decide the barrier. So DFT had no sound path to calculate. The search ran in the learned potential PET-OMat, in a supercell of 80 atoms that repeats every 10.0 Å, with the crystal's lattice held. The vacancy and its saddles were then relaxed again in a cell of 320 atoms (15.0 Å), whose energies are given. The potential has no notion of charge. The vacancy can rest in several forms. The lowest turned up only along one of the paths, and is split, with one V between two empty sites that lie 4.19 Å apart (that V has 6 O at 2.01 to 2.05 Å and 6 V at 2.92 to 2.98 Å). Another, which is as low, is split, with one V between two empty sites that lie 4.19 Å apart (that V has 6 O at 2.01 to 2.07 Å and 6 V at 2.92 to 2.98 Å). Another, which is 0.40 eV higher, is on a single site. Energies are counted from the vacancy's lowest form. The vacancy's lowest hops are one from the plain vacancy to the plain vacancy, of 2.88 Å, with its saddle at 1.66 eV; one from the split vacancy to the plain vacancy, of 2.07 Å in the ac plane, at 1.88 eV; one from the split vacancy to the plain vacancy, in which 2 atoms move, but not in step, by 2.88 and 2.07 Å, at 1.89 eV; one from the split vacancy to the split vacancy, in which 3 atoms move, but not in step, by 2.88, 2.07 and 2.07 Å, at 1.89 eV; one from the split vacancy to the plain vacancy, in which 2 atoms move, but not in step, by 3.43 and 2.07 Å, at 2.00 eV. Of 21 candidate hops, 14 were followed to a saddle, and 1 of those proved to be several hops in a row. As the potential relaxes them, without DFT, the hops that it followed to a saddle cross the crystal along ⟨112⟩ at 1.88 eV, which is at best an upper limit. That figure doesn't count as a value. Halfway along, and roughly relaxed by the potential in the smaller cell, one hop whose saddle wasn't reached lies at 2.11 eV. The search broke down there, so that is no result. Its band had its highest image at 29.25 eV when given up, which is no result either. Every barrier, place, length and energy here, but the perfect crystal's, comes from structures that the learned potential relaxed and DFT didn't. Fixed settings of the search for hops, unless a run says otherwise: BFGS relaxes the defect's forms to 0.015 eV/Å or for 150 steps, whichever comes first. Each hop is first relaxed halfway along, in up to 5 of the roomiest ways past the atoms in between. Only hops that may bear on a barrier, and a few more, get a band, by one of those ways. Another way gets one only if its middle lies below that band's top, so a lower way can be missed. A band starts with 5 to 9 images between its ends, and has springs of 1 eV/Å² and the improved tangent. FIRE moves it to 0.3 eV/Å or for 25 steps, and then, with its top image climbing and looser limits for the others, to 0.04 eV/Å or for 80 steps. A band that passes a resting place is split there. A top image that hasn't settled is then moved on its own, by BFGS. A hop is given up if its ends relax to other places, if over 0.12 eV/Å is left on its top image, or if an atom jumps over 2.2 Å between images. In a larger cell BFGS relaxes each form and saddle to 0.01 eV/Å or for 110 steps, with a saddle kept from moving along its band. Any band still running 120 minutes into the search is stopped, and so is any relaxation at 180 minutes. Within one search, any second potential only recalculates the energies, with no atom moved, and its figures aren't given here.", "The remaining notes are on the crystal's structure and ground state.", "The crystal's relaxation began in space group R-3c with 10 atoms in the primitive cell, and didn't keep that symmetry.", "The magnetic order is undecided, since the states that were compared may fill their orbitals differently.", "Against the structure on which the magnetic orders were first compared, the lowest one's relaxation strains the crystal by up to 2.5% and shifts atoms by up to 0.07 Å."]}, "run_times": {"this_calculation": ["The learned potential PET-OMat, relaxations and nudged elastic bands for a vacancy's hops, then single points of the smaller cell in MACE-MPA-0 (79 atoms, at least 14 paths, minima and saddles relaxed again with 319 atoms): 36 min on 16 vCPUs (AMD EPYC)."]}}